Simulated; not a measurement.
{"formula": "Mg3CdTe4", "space_group": "P-4m2", "property": "point defect", "of": {"defect": "Mg on Cd's site"}, "method": {"name": "r²SCAN+rVV10 supercell at one k-point, searched from several starting structures in PBEsol, corrected for its size, and set against HSE06's band edges", "program": "VASP 6.6.1, with our DFT code for the band edges and the permittivity, and pydefect 0.10.1 for the correction", "known_error": "This sort of defect wasn't checked systematically, but donors' levels deeper than 0.1 eV were 0.4 eV from measured ones on average, and anion vacancies' 0.6 eV; formation energies were 0.5 eV off for Schottky and Frenkel pairs, nearly all in halides, and a like calculation of neutral oxygen vacancies was 0.8 eV off."}, "notes": ["Charges from +2 to −2 were calculated, in a supercell of 48 atoms whose images lie 10.2 Å apart. There, at one mean-value k-point, away from Γ, VASP relaxed 14 defect structures with PBEsol, and then, with r²SCAN+rVV10, the best at each charge that the defect held. A relaxation stops, often at its first step in the second functional, once it is predicted to gain under 4 meV more in the first or 8 meV in the second, and that gain is counted. One that runs out of steps may have up to 50 meV left. The size correction (after Kumagai and Oba) uses a static permittivity of 7.8 to 7.9 by axis.", "The remaining notes are on the crystal's structure and ground state.", "The gap in r²SCAN+rVV10 is typically 20 to 30% too narrow, by our tests.", "With spin–orbit coupling a gap in r²SCAN+rVV10 is usually too narrow, so it needn't be nearer the real one than the gap without."], "values": {"host_band_gap_eV": 2.77, "stable_charges": [0], "transition_levels": [], "formation_energy_with_fermi_level_at_valence_band_top_eV": {"+2": 0.7, "0": -0.03}, "formation_energy_with_fermi_level_in_mid_gap_eV": -0.03, "growth_for_these_energies": {"favours_the_defect": "most", "chemical_potentials_from_elements_at_0_K_eV": {"Mg": -1.02, "Cd": 0.0}, "in_equilibrium_with": ["solid MgTe from the Materials Project"]}}, "structure": {"cell": {"a": 4.571, "c": 12.894}, "sites": [["Mg", "1a", 0, 0, 0], ["Mg", "2f", 0.5, 0.5, 0.2484], ["Cd", "1d", 0, 0, 0.5], ["Te", "2g", 0, 0.5, 0.1243], ["Te", "2g", 0, 0.5, 0.6285]], "relaxed_in": "r²SCAN+rVV10", "starting_structure": "a calculated one, made by putting other elements into a structure from the Materials Project or the Crystallography Open Database and relaxing it with the learned potential PET-OMat"}, "ground_state": {"method": "r²SCAN+rVV10", "program": "our DFT code", "energy_above_hull_meV_per_atom": 2, "magnetic_order": "none"}, "notes_on_the_results": {"notes": ["Aligned by the mean electrostatic potential, HSE06's valence-band top lies 0.27 eV below r²SCAN+rVV10's, and its conduction-band bottom 0.06 eV above r²SCAN+rVV10's, whose gap is 2.44 eV with the supercell's settings. These values leave out spin–orbit coupling, which narrows the ground state's gap by 0.25 eV. Unless it is said below, a deep level stays put while those edges move, so its depth changes by that edge's shift.", "The defect is neutral at every Fermi level, with no level in the gap. No positive state was found to be stable in the gap (though the crossing (+2/0) lies only 0.36 eV inside the valence band).", "At a charge of 0, it has 4 Te at 2.81 Å, where Cd had 4 Te at 2.82 Å.", "At a charge of +2 it or the atoms near it can rearrange, but the best such structure that was found misses being stable by 0.73 eV where it comes nearest: it has 4 Te at 2.67 to 2.85 Å, where Cd had 4 Te at 2.82 Å, and lies 0.6 Å off the site, and 2 Te atoms have moved 0.9 Å off their sites.", "These energies put the crystal 2 meV per atom above its competing phases of other formulas, which is within the functional's error, so it is taken as level with them, which narrows the chemical potentials' range or fixes them.", "When neutral it costs about nothing, so it mixes freely with the host.", "An electron that might trap itself beside it wasn't sought. Places off the site weren't searched at a charge of 0, and so small an ion may lie lower at one. Only the nearest neighbours are listed, so longer bonds may be left out. HSE06 often makes so wide a gap too narrow, by a few tenths of an eV or, in the widest, by over 2 eV, so levels may lie further from one edge or both than is given, and one just inside the true gap may be missed. The edges' error also passes into the formation energies of charged states, and of those with a shallow or localised carrier."]}, "run_times": {"this_property": ["Our DFT code, r²SCAN single point, 2 runs (8 atoms): 7 s (32 k-points) and 13 s (128 k-points) on 4 vCPUs (Intel Xeon).", "Our DFT code, r²SCAN single point with band energies, 3 runs (8 atoms): from 9 s (32 k-points, bands at 3 k-points) to 15 s (147 k-points, bands at 4 k-points) on 4 vCPUs, summing to 38 s.", "Our DFT code, HSE06 single point with band energies (8 atoms, 36 k-points, bands at 2 k-points): 54 s on 16 vCPUs (AMD EPYC).", "Our DFT code, r²SCAN DFPT Γ-point phonons, permittivity and Born charges with their ground state (8 atoms, 72 k-points, further k-points of its own for the field's response): 49 s on 16 vCPUs (AMD EPYC).", "pydefect, finite-size charge corrections, 15 runs: 2 to 3 s each on 4 vCPUs (AMD EPYC), summing to 33 s.", "Its runs, timed or not, include those on the perfect crystal, and any on an element, but not those behind its hull of competing phases."]}}